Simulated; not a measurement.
{"formula": "HfS2", "space_group": "P-3m1", "property": "a dopant's or impurity's charge states, levels and formation energy", "of": {"defect": "interstitial As"}, "series": ["Guests between the atoms in HfS2 (P-3m1)", "As between the atoms in different crystals"], "results": {"r²SCAN+rVV10": {"method": {"name": "r²SCAN+rVV10 supercell at one k-point, searched from several starting structures in PBEsol, corrected for its size, and set against HSE06's band edges, with the energies of the states that are stable or nearly so from a larger supercell of 108 atoms at four k-points", "program": "VASP 6.6.1 for the supercells and the alignment of the band edges, and our DFT code for the host's permittivities, gap in HSE06 and competing phases, with our own scripts for the search, the relaxations and the size correction", "known_error": "As it's run here, against 10 measured levels of interstitials (all in Si or Ge), this method was 0.08 eV off on average, or 7% of the gap (18% at worst), where guessing mid-gap is 27% off. Any that it didn't find in the gap (2) count as at its edge. That passed our mark. The tests of the method as it's run here weren't blind: the calculation, and our rules for which values count, were refined after results on those cases had been seen, though nothing was fitted to them. Formation energies were checked only for 8 interstitial 3d metals in Si, and were 0.43 eV (16%) from measured ones on average, and mostly too low.", "formation_energies": "They are VASP's, all lowered by 0.01 eV, which is our DFT code's difference from it on single points at a charge of +3, each with its own elements. That is because VASP's PAW files here are lighter."}, "values": {"host_band_gap_in_HSE06_eV": 1.85, "stable_charges": [3, 1, -1], "further_charges_may_be_stable": true, "transition_levels": [{"charges": "+3/+1", "above_valence_band_eV": 1.44, "below_conduction_band_eV": 0.42}, {"charges": "+1/-1", "above_valence_band_eV": 1.56, "below_conduction_band_eV": 0.29}], "formation_energy_with_fermi_level_at_valence_band_top_eV": {"+3": -1.41, "+1": 1.47, "-1": 4.59}, "formation_energy_with_fermi_level_in_mid_gap_eV": 1.37, "growth_for_these_energies": {"favours_the_defect": "most", "chemical_potentials_from_elements_at_0_K_eV": {"As": 0.0}, "in_equilibrium_with": ["elemental As"]}}, "bader_charges": {"method": "Bader's partition of r²SCAN+rVV10's density in our DFT code, on VASP's structures and spins, in units of e. They are usually much smaller than formal charges.", "by_the_cell's_charge": {"+3": {"guest": 0.88, "nearest_neighbours": [{"element": "S", "count": 3, "mean_charge": -0.86, "in_the_perfect_crystal": -1.12}]}, "+1": {"guest": 0.45, "nearest_neighbours": [{"element": "Hf", "count": 2, "mean_charge": 2.18, "in_the_perfect_crystal": 2.25}, {"element": "S", "count": 6, "mean_charge": -1.07, "in_the_perfect_crystal": -1.12}]}, "−1": {"guest": -0.07, "nearest_neighbours": [{"element": "Hf", "count": 1, "mean_charge": 2.05, "in_the_perfect_crystal": 2.25}, {"element": "S", "count": 2, "mean_charge": -1.04, "in_the_perfect_crystal": -1.12}]}}}, "second_code": {"method": "Our DFT code repeated the stable states in r²SCAN+rVV10 as single points on VASP's structures and spins, with its own PAW files and its own energies of the elements. It then searched each for a lower electronic state, with the spin free and the atoms held. The structures, the band edges, any change in a larger supercell and any hydrogen-like estimate are taken from the first calculation, so those aren't checked.", "levels_above_valence_band": {"(+1/−1)": {"VASP_eV": 1.56, "dft_eV": 1.54, "difference_as_percent_of_the_gap": -1.2}}, "formation_energy_from_the_elements_in_mid_gap": {"VASP_eV": 1.38, "dft_eV": 1.37, "difference_as_percent": -1.0}, "search_by_charge": {"+3": "It found no state more than 0.05 eV lower.", "+1": "It found no state more than 0.05 eV lower.", "−1": "It found no state more than 0.05 eV lower."}}}, "HSE06": {"method": {"name": "HSE06 supercell at one k-point, with the atoms relaxed from where r²SCAN+rVV10 left them after a search in PBEsol, and corrected for its size, with r²SCAN+rVV10's changes of energy in a larger supercell of 108 atoms at four k-points", "program": "Our DFT code, after the semilocal runs in VASP 6.6.1, with our own scripts for the search, the relaxations and the size correction", "known_error": "As it's run here, against 9 measured levels of interstitials (all in Si or Ge), this method was 0.13 eV off on average, or 12% of the gap (28% at worst), where guessing mid-gap is 26% off. Any that it didn't find in the gap (2) count as at its edge. That missed our pass mark, since it lacked over a fifth of the levels. It gave no value for 1 more. The tests of the method as it's run here weren't blind: the calculation, and our rules for which values count, were refined after results on those cases had been seen, though nothing was fitted to them."}, "values": {"host_band_gap_eV": 1.86, "stable_charges": [3, 1, -1], "further_charges_may_be_stable": true, "transition_levels": [{"charges": "+3/+1", "above_valence_band_eV": 1.51, "below_conduction_band_eV": 0.36}, {"charges": "+1/-1", "above_valence_band_eV": 1.54, "below_conduction_band_eV": 0.32}]}}, "DD-RSH-CAM": {"method": {"name": "DD-RSH-CAM supercell at one k-point, with the atoms relaxed from where r²SCAN+rVV10 left them after a search in PBEsol, and corrected for its size, with r²SCAN+rVV10's changes of energy in a larger supercell of 108 atoms at four k-points", "program": "Our DFT code, after the semilocal runs in VASP 6.6.1, with our own scripts for the search, the relaxations and the size correction", "known_error": "As it's run here, against 9 measured levels of interstitials (all in Si or Ge), this method was 0.23 eV off on average, or 20% of the gap (54% at worst), and mostly too high, where guessing mid-gap is 26% off. Any that it didn't find in the gap (2) count as at its edge. That missed our pass mark, since it lacked over a fifth of the levels. It gave no value for 1 more. The tests of the method as it's run here weren't blind: the calculation, and our rules for which values count, were refined after results on those cases had been seen, though nothing was fitted to them."}, "values": {"host_band_gap_eV": 2.07, "stable_charges": [3, 1, -1], "further_charges_may_be_stable": true, "transition_levels": [{"charges": "+3/+1", "above_valence_band_eV": 1.64, "below_conduction_band_eV": 0.42}, {"charges": "+1/-1", "above_valence_band_eV": 1.67, "below_conduction_band_eV": 0.4}]}}}, "formation_energy_from_the_elements_in_mid_gap": {"about": "The guest comes from its element at 0 K, and any atom that it replaces returns to its own, so no compound limits their chemical potentials. The Fermi level is in the middle of HSE06's gap, and each method has its own lowest charge there. The elements have r²SCAN's structures and magnetic orders in each method, but for weak moments and moves worth under 0.05 eV, and any change that r²SCAN found in a larger supercell is added in each. Unless it's noted otherwise, the r²SCAN and rev-vdW-DF2 values are VASP's, shifted by our DFT code's difference from it on single points in r²SCAN. The HSE06 value comes from the same code and supercells as its levels, with no dispersion forces. The rev-vdW-DF2 value comes from single points in VASP on r²SCAN's structures and spins, at each charge within 0.5 eV of the lowest in r²SCAN. HSE06's and rev-vdW-DF2's formation energies haven't been checked against measurements.", "r²SCAN+rVV10": {"program": "VASP, shifted towards our DFT code", "charge": 3, "energy_eV": 1.37}, "HSE06": {"program": "our DFT code", "charge": 3, "energy_eV": 1.45, "by_charge_with_fermi_level_at_valence_band_top_eV": {"+3": -1.35, "+1": 1.66, "−1": 4.75}}, "rev-vdW-DF2": {"program": "VASP, shifted towards our DFT code", "charge": 3, "energy_eV": 1.07}, "agreement": {"on_the_sign": "they agree", "spread_eV": 0.38, "spread_as_percent_of_the_mean_size": 29}}, "explaining_quantities": {"about": "These are for the first supercell, and the charges that came out stable, except those whose energy is only an estimate. Each functional relaxes from the last one's structure, and stops once it's predicted to gain under 8 meV more (16 in r²SCAN, after its first step), so distances may be a few hundredths of an Å off its own minimum, or still the last one's. One k-point can split bonds that should be equal, by as much as 6% for a soft centre in a narrow gap, and so a splitting of that size doesn't show a real distortion. A guest's move off its site may be false too. Orbitals are Kohn–Sham ones at the supercell's one k-point, which misses the band edges, and count from that functional's own valence-band top with no correction for the cell's charge, so they aren't transition levels. The nearest atoms needn't all be bonded.", "host_band_edges_on_r²SCAN+rVV10's_structure_with_the_mean_potentials_aligned": {"r²SCAN+rVV10": {"valence_band_top_eV": 0.0, "conduction_band_bottom_eV": 1.35}, "HSE06": {"valence_band_top_eV": -0.3, "conduction_band_bottom_eV": 1.55}}, "host_static_permittivity_in_r²SCAN_principal_values": [5.4, 35.5, 35.5], "r²SCAN+rVV10": {"moments_and_shares": "within VASP's atomic spheres", "by_charge": {"+3": {"nearest_atoms_Å": {"S": [2.32, 2.32, 2.33, 2.89]}, "largest_move_of_a_host_atom_Å": 2.64, "the_cell's_moment_μB": 0, "highest_filled_orbital": {"eV": -0.29, "percent_on_the_guest": 1}, "lowest_empty_orbital": {"eV": 1.48, "percent_on_the_guest": 0}}, "+1": {"nearest_atoms_Å": {"S": [2.65, 2.66, 2.66, 2.69, 2.73, 2.75], "Hf": [2.75, 2.77]}, "largest_move_of_a_host_atom_Å": 0.22, "the_cell's_moment_μB": 0, "highest_filled_orbital": {"eV": 0.45, "percent_on_the_guest": 16}, "lowest_empty_orbital": {"eV": 1.46, "percent_on_the_guest": 14}}, "-1": {"nearest_atoms_Å": {"S": [2.22, 2.63, 2.77], "Hf": [2.59, 2.72]}, "largest_move_of_a_host_atom_Å": 0.61, "the_cell's_moment_μB": 0, "highest_filled_orbital": {"eV": 0.69, "percent_on_the_guest": 22}, "lowest_empty_orbital": {"eV": 1.52, "percent_on_the_guest": 0}}}}, "HSE06": {"moments_and_shares": "Hirshfeld's and Voronoi's, in our DFT code", "by_charge": {"+3": {"nearest_atoms_Å": {"S": [2.29, 2.29, 2.3, 2.9]}, "largest_move_of_a_host_atom_Å": 2.62, "the_cell's_moment_μB": 0, "highest_filled_orbital": {"eV": -0.31, "percent_on_the_guest": 2}, "lowest_empty_orbital": {"eV": 2.01, "percent_on_the_guest": 1}}, "+1": {"nearest_atoms_Å": {"S": [2.64, 2.65, 2.66, 2.68, 2.73, 2.75], "Hf": [2.73, 2.74]}, "largest_move_of_a_host_atom_Å": 0.23, "the_cell's_moment_μB": 0, "highest_filled_orbital": {"eV": 0.51, "percent_on_the_guest": 18}, "lowest_empty_orbital": {"eV": 1.99, "percent_on_the_guest": 15}}, "-1": {"nearest_atoms_Å": {"S": [2.21, 2.63], "Hf": [2.59, 2.72]}, "largest_move_of_a_host_atom_Å": 0.61, "the_cell's_moment_μB": 0, "highest_filled_orbital": {"eV": 0.78, "percent_on_the_guest": 26}, "lowest_empty_orbital": {"eV": 2.02, "percent_on_the_guest": 0}}}}, "DD-RSH-CAM": {"moments_and_shares": "Hirshfeld's and Voronoi's, in our DFT code", "by_charge": {"+3": {"nearest_atoms_Å": {"S": [2.28, 2.29, 2.29, 2.91]}, "largest_move_of_a_host_atom_Å": 2.62, "the_cell's_moment_μB": 0, "highest_filled_orbital": {"eV": -0.31, "percent_on_the_guest": 3}, "lowest_empty_orbital": {"eV": 2.22, "percent_on_the_guest": 1}}, "+1": {"nearest_atoms_Å": {"S": [2.64, 2.65, 2.66, 2.68, 2.73, 2.75], "Hf": [2.73, 2.75]}, "largest_move_of_a_host_atom_Å": 0.23, "the_cell's_moment_μB": 0, "highest_filled_orbital": {"percent_on_the_guest": 18}, "lowest_empty_orbital": {"eV": 2.21, "percent_on_the_guest": 13}}, "-1": {"nearest_atoms_Å": {"S": [2.21, 2.62], "Hf": [2.6, 2.73]}, "largest_move_of_a_host_atom_Å": 0.6, "the_cell's_moment_μB": 0, "highest_filled_orbital": {"eV": 0.79, "percent_on_the_guest": 25}, "lowest_empty_orbital": {"eV": 2.23, "percent_on_the_guest": 0}}}}}, "structure": {"host": {"relaxed_in": "r²SCAN+rVV10", "relaxed_by": "our DFT code", "cell": {"a": 3.63, "c": 5.88}, "sites": [["Hf", "1a", 0, 0, 0], ["S", "2d", "1/3", "2/3", 0.2446]], "starting_structure": "a calculated one from the Materials Project"}, "defect_in_r²SCAN+rVV10": {"supercell_vectors_Å": [[10.891, 0.0, 0.0], [5.446, 9.432, 0.0], [0.0, 0.0, 11.76]], "the_16_nearest_atoms_from_the_guest_by_charge_Å": {"+3": [["S", 0.0, -2.05, -1.07], ["S", -1.78, 1.04, -1.07], ["S", 1.8, 1.04, -1.05], ["S", -1.9, -1.08, 1.89], ["S", 1.94, -1.07, 1.9], ["S", 0.03, 2.24, 1.93], ["Hf", 0.01, 0.02, 3.02], ["Hf", 1.84, -3.16, 0.39], ["Hf", -1.83, -3.18, 0.39], ["Hf", -1.82, 3.19, 0.39], ["Hf", -3.67, 0.02, 0.38], ["Hf", 1.87, 3.19, 0.39], ["Hf", 3.7, 0.03, 0.38], ["S", -3.61, -2.08, -1.04], ["S", 0.02, 4.17, -1.03], ["S", 3.62, -2.06, -1.03]], "+1": [["S", -0.03, -2.24, 1.42], ["S", 0.02, 2.23, -1.45], ["S", 1.96, 1.12, 1.42], ["S", -1.96, -1.13, -1.45], ["S", -2.02, 1.12, 1.45], ["S", 2.01, -1.14, -1.48], ["Hf", -0.04, 0.0, 2.75], ["Hf", 0.04, -0.01, -2.77], ["S", 3.6, -2.1, 1.5], ["S", -0.03, 4.17, 1.49], ["S", -3.6, 2.08, -1.53], ["S", 0.02, -4.19, -1.52], ["S", -3.65, -2.09, 1.5], ["S", 3.65, 2.08, -1.54], ["Hf", 1.8, 3.16, 2.95], ["Hf", 3.64, -0.01, 2.97]], "-1": [["S", 1.95, 0.82, -0.66], ["Hf", -0.33, 1.62, -2.0], ["S", -2.49, 0.51, -0.67], ["Hf", 1.35, -1.39, -1.9], ["S", -0.44, -0.48, 2.69], ["S", -0.58, -2.76, -0.68], ["Hf", -2.23, -1.52, -2.18], ["S", -0.35, -0.43, -3.52], ["S", -0.36, 3.75, -0.65], ["S", 1.34, 2.64, 2.45], ["S", 3.16, -0.5, 2.46], ["S", 3.26, -2.53, -0.63], ["S", -2.2, 2.64, 2.44], ["Hf", -0.44, 1.63, 4.01], ["Hf", 3.34, 1.7, -2.42], ["Hf", 1.39, -1.54, 4.01]]}}}, "notes": {"on all the methods": ["Charges from +3 to −3 were calculated, in a supercell of 54 atoms whose images lie 10.9 Å apart. There, at one mean-value k-point, away from Γ, VASP relaxed 109 defect structures with PBEsol, and then, with r²SCAN+rVV10, the best at each charge that the defect held. A relaxation stops, often at its first step in the second functional, once it is predicted to gain under 4 meV more in the first or 8 meV in the second (16 after its first step), and that gain is counted. One that runs out of steps may have up to 50 meV left. The size correction (after Kumagai and Oba) uses a static permittivity of 5 to 36 by axis. Of the structures in PBEsol, 60 began from random places, at charges of +3, +2, +1, 0 and −1, and eleven of these came to no usable end. Where PBEsol left other forms near the best there, the lowest few were relaxed in r²SCAN+rVV10 too. Last, ten in PBEsol began from the best structure of a nearby charge. That stage, with its finds carried to nearby charges, lowered the first supercell's own state by 0.55 eV at +3 and 0.17 eV at 0. Since the first supercell's size can decide between close structures, seven more of them, at charges of +3, +1 and −1, were relaxed in r²SCAN+rVV10 in a larger one too. No clearly lower state came of that.", "Only its likeliest places and some random ones were calculated, so a lower one may have been missed.", "A guest that takes a host atom's site, and leaves that atom between the others, can count as this defect too, but the search often misses such forms. The values aren't compared with those of the two as separate defects, which may cost less.", "At a charge of +3 it has in effect taken one Hf's site in the first supercell, so the atom without a site is the host's.", "At a charge of +3 the larger supercell changed the energy by far more than is usual, so the two cells may have relaxed to different structures, and the energies and levels there are less sure.", "Only the nearest neighbours are listed, so longer bonds may be left out.", "Every value leaves out spin–orbit coupling, which in r²SCAN+rVV10 hardly changes the host's gap.", "The host was relaxed with its symmetry kept. On a coarser k-mesh that both codes took, VASP's gap with the supercell's PAW files differs from our DFT code's in HSE06 by −0.019 eV (−1.0%), and in DD-RSH-CAM by −0.070 eV (−3.4%). The conduction-band bottom is set by our DFT code's gap, so depths below it from VASP's cells would change by as much against VASP's own.", "DD-RSH-CAM's share of exact exchange comes from the electronic permittivity in r²SCAN, and wasn't made self-consistent. Fitted to the screening in the random-phase approximation on r²SCAN's bands, its inverse range is 1.31 Å⁻¹.", "The search can still miss a lower structure. In 91 settled defects of a random sample, twelve further random starting structures at each charge that they held lowered the least energy at some Fermi level by over 0.1 eV in 11, in r²SCAN's first supercell. The median of those falls was 0.4 eV (17% of the gap), and the largest 1.9 eV. Counting unstable charges too, 27 of 424 states fell by over 0.1 eV. This record's values include no such further random structures.", "At a charge of 0, the stage with random starts replaced the search's earlier state, for a gain of under 0.5 eV. That earlier state didn't go on to any larger supercell or hybrid, where it could be the lower. ", "To scale any error here, 0.1 eV is 5.4% of this crystal's gap in HSE06. The tests and other runs of ours that the methods' notes cite mostly used earlier builds of the programs."], "on r²SCAN+rVV10": ["Aligned by the mean electrostatic potential, HSE06's valence-band top lies 0.30 eV below r²SCAN+rVV10's, and its conduction-band bottom 0.20 eV above r²SCAN+rVV10's, whose gap is 1.35 eV with the supercell's settings. Unless it is said below, a deep level stays put while those edges move, so its depth changes by that edge's shift.", "With r²SCAN+rVV10, VASP also relaxed the states that are stable or nearly so in a larger supercell, of 108 atoms whose images lie 13.9 Å apart, and corrected them likewise. That changed their energies by +0.89 eV at +3, +0.34 eV at +2, +0.15 eV at +1, +0.19 eV at 0 and +0.12 eV at −1. In that cell they and the perfect crystal were last relaxed with four k-points in place of one, which by itself changed their energies by up to 0.03 eV, except that a state with a trapped or a widely spread carrier kept one, and takes that change from a state without it. The results include those changes, while the structures are the first cell's. Any other charge takes the change of the nearest one that was repeated. Counting from the valence-band top, the first cell alone gave (+3/+2) not settled; (+2/−1) not settled. A still larger cell might move (+1/−1) and the formation energy by up to as much again, either way.", "The level (+3/+1) is where those two charges cross, but the charge +2 may be stable between them, since its electron might trap itself in so polar a crystal, and no distortion that would trap it was calculated. The charge of +1 may not be stable at all, since the state at a charge of +2 may lie lower. The level (+1/−1) takes more than one electron at once (negative U), and there the charge 0 lies 0.27 eV higher by a hydrogen-like estimate.", "At a charge of −1, it has 2 S at 2.22 to 2.63 Å and 1 Hf at 2.59 Å. At a charge of +1, it has 6 S at 2.65 to 2.75 Å and 2 Hf at 2.76 Å. At a charge of +3, it has 3 S at 2.32 Å, and one Hf atom has moved 2.6 Å away from it.", "At a charge of +3 at least one starting structure didn't settle, or moved atoms too far out for this cell, and is left out. The search stops at a charge of +3, though the defect may have more electrons to lose. So a level may be missing, and the formation energy too high where the Fermi level is low.", "These further numbers aren't settled. By r²SCAN+rVV10's own states, at +3, +2, +1, 0 and −1, (+3/+2) lies 0.04 eV inside the conduction band. A carrier in a wide orbital is counted from its band edge there, and moves with it from r²SCAN to HSE06. The energy of so spread an electron depends on the cell. At its one k-point, the perfect crystal's lowest empty level lies 0.23 eV above the conduction-band bottom.", "With the Fermi level less than 0.47 eV above the valence-band top its energy is below zero, so it would form until it had pushed the Fermi level back.", "The chemical potentials rest on energies at 0 K in r²SCAN+rVV10, by our DFT code, of the elements, the host and any competing phases, each relaxed within its symmetry and searched for lower magnetic states in small cells. Those phases were picked from lists of known and predicted crystals by earlier calculations and learned potentials' estimates, so one may have been missed. Unmeasured cells that seem to be only the host with a little of the guest weren't counted."], "on HSE06": ["Our DFT code then relaxed the perfect cell and five of the defect's structures in HSE06, on the same lattice but without dispersion forces. The perfect cell's atoms moved by up to 0.01 Å, which gained 0.01 eV, and the defect's structures were given the same moves beforehand. The valence-band top and the gap of 1.86 eV are HSE06's by our DFT code for the crystal's own cell, whose atoms were relaxed likewise, but on a k-mesh and with its symmetry kept. That widened the gap by 0.01 eV.", "At each structure's end our DFT code searched for a lower electronic state, with the net spin free. The atoms were held in that search, so it can miss a state that is lower only once they have moved. For the states that count it found none more than 0.03 eV lower.", "With r²SCAN+rVV10, VASP also relaxed the states that are stable or nearly so in a larger supercell, of 108 atoms whose images lie 13.9 Å apart, and corrected them likewise. That changed their energies by +0.89 eV at +3, +0.34 eV at +2, +0.15 eV at +1, +0.19 eV at 0 and +0.12 eV at −1. In that cell they and the perfect crystal were last relaxed with four k-points in place of one, which by itself changed their energies by up to 0.03 eV, except that a state with a trapped or a widely spread carrier kept one, and takes that change from a state without it. HSE06 wasn't run in that cell, and its energies at those charges are given the same changes. A still larger cell might move a level by up to as much again, either way. Any other charge takes the change of the nearest one that was repeated.", "As the Fermi level rises through the gap, the defect's charge goes from +3 to +1, then −1. (+3/+1) lies 1.51 eV above the valence-band top and 0.36 eV below the conduction-band bottom. It takes more than one electron at once (negative U), and there the charge +2 lies 0.28 eV higher. (+1/−1) lies 1.54 eV above the valence-band top and 0.32 eV below the conduction-band bottom. It takes more than one electron at once (negative U), and there the charge 0 lies 0.15 eV higher.", "Counting from the valence-band top, the study from r²SCAN+rVV10's energies, in HSE06's gap of 1.85 eV on r²SCAN's structure, has (+3/+1) unsettled at 1.44 eV; (+1/−1) at 1.56 eV.", "At a charge of −1, it has 2 S at 2.21 to 2.63 Å and 1 Hf at 2.59 Å. At a charge of +1, it has 6 S at 2.64 to 2.75 Å and 2 Hf at 2.73 Å. At a charge of +3, it has 3 S at 2.29 Å, and one Hf atom has moved 2.6 Å away from it.", "The defect's own relaxation in HSE06 gained 0.04 eV at +3, 0.03 eV at +2, 0.02 eV at +1, 0.10 eV at 0 and 0.03 eV at −1.", "The following capture's numbers are only for information, and aren't settled, since one of its two states isn't counted as stable. At a charge of +1 the defect can capture a hole from the valence-band top, which frees 1.22 eV. The atoms then move, by 12.6 amu^½ Å in mass-weighted distance, and give 0.96 eV to phonons, so the emission peaks at 0.27 eV. Of that relaxation, 0.20 eV is the correction for the cell's size, mostly for the ions' polarisation beyond it. The motion and its forces are only those within the cell. By the forces that set off that motion, the phonons' mean energy is 17 meV, and so the Huang–Rhys factor is 55. That makes the band 0.30 eV wide at half its height in the cold, and 0.53 eV at 300 K. The two states' parabolas cross 0.02 eV up, which is the classical barrier to capture without light. Any error in HSE06's gap passes into these energies. This capture is at the level (+2/+1), 1.22 eV above the valence-band top and 0.64 eV below the conduction-band bottom. That isn't among the levels above, since the state at a charge of +2 misses being stable by 0.28 eV where it comes nearest. In that state, with one unpaired electron, it has 6 S at 2.53 to 2.61 Å.", "At a charge of +3 at least one starting structure didn't settle, or moved atoms too far out for this cell, and is left out. The search stops at a charge of +3, though the defect may have more electrons to lose. So a level may be missing where the Fermi level is low."], "on DD-RSH-CAM": ["Our DFT code then relaxed the perfect cell and five of the defect's structures in DD-RSH-CAM, on the same lattice but without dispersion forces. The perfect cell's atoms moved by up to 0.01 Å, which gained 0.02 eV, and the defect's structures were given the same moves beforehand. The valence-band top and the gap of 2.07 eV are DD-RSH-CAM's by our DFT code for the crystal's own cell, whose atoms were relaxed likewise, but on a k-mesh and with its symmetry kept. That hardly changed the gap. DD-RSH-CAM's share of exact exchange falls from 100% at short range to 13% at long range, which is the inverse of the crystal's electronic permittivity, and is half way between at 0.4 Å. Where a band edge is made of d levels whose shell isn't full, DD-RSH-CAM's gap can be far too wide: by 1 to 3 eV in the monoxides from MnO to NiO (Liu et al., 2020, J. Phys.: Condens. Matter 32, 015502). In our tests it is 0.7 eV too wide in TiO₂, whose shell is empty, and in LiCoO₂, whose cobalt has no moment, it is 6.5 eV where HSE06 gives 4.2.", "At each structure's end our DFT code searched for a lower electronic state, with the net spin free. The atoms were held in that search, so it can miss a state that is lower only once they have moved. For the states that count it found none more than 0.03 eV lower.", "With r²SCAN+rVV10, VASP also relaxed the states that are stable or nearly so in a larger supercell, of 108 atoms whose images lie 13.9 Å apart, and corrected them likewise. That changed their energies by +0.89 eV at +3, +0.34 eV at +2, +0.15 eV at +1, +0.19 eV at 0 and +0.12 eV at −1. In that cell they and the perfect crystal were last relaxed with four k-points in place of one, which by itself changed their energies by up to 0.03 eV, except that a state with a trapped or a widely spread carrier kept one, and takes that change from a state without it. DD-RSH-CAM wasn't run in that cell, and its energies at those charges are given the same changes. A still larger cell might move a level by up to as much again, either way. Any other charge takes the change of the nearest one that was repeated.", "As the Fermi level rises through the gap, the defect's charge goes from +3 to +1, then −1. (+3/+1) lies 1.64 eV above the valence-band top and 0.42 eV below the conduction-band bottom. It takes more than one electron at once (negative U), and there the charge +2 lies 0.30 eV higher. (+1/−1) lies 1.67 eV above the valence-band top and 0.40 eV below the conduction-band bottom. It takes more than one electron at once (negative U), and there the charge 0 lies 0.16 eV higher.", "Counting from the valence-band top, the study from r²SCAN+rVV10's energies, in HSE06's gap of 1.9 eV, has (+3/+1) unsettled at 1.44 eV; (+1/−1) at 1.56 eV. That puts (+1/−1) 0.29 eV below HSE06's conduction-band bottom.", "At a charge of −1, it has 2 S at 2.21 to 2.62 Å and 1 Hf at 2.60 Å. At a charge of +1, it has 6 S at 2.64 to 2.75 Å and 2 Hf at 2.74 Å. At a charge of +3, it has 3 S at 2.29 Å, and one Hf atom has moved 2.6 Å away from it.", "The defect's own relaxation in DD-RSH-CAM gained 0.04 eV at +3, 0.01 eV at +2, 0.01 eV at +1, 0.08 eV at 0 and 0.02 eV at −1.", "The following capture's numbers are only for information, and aren't settled, since one of its two states isn't counted as stable. At a charge of +1 the defect can capture a hole from the valence-band top, which frees 1.34 eV. Its luminescence isn't settled, since a carrier has a wide orbital, which in so small a cell gains too much by exchange with itself, so these numbers are only for information. The atoms then move, by 12.6 amu^½ Å in mass-weighted distance, and give 0.94 eV to phonons, so the emission peaks at 0.40 eV. Of that relaxation, 0.19 eV is the correction for the cell's size, mostly for the ions' polarisation beyond it. The motion and its forces are only those within the cell. By the forces that set off that motion, the phonons' mean energy is 17 meV, and so the Huang–Rhys factor is 55. That makes the band 0.30 eV wide at half its height in the cold, and 0.53 eV at 300 K. The two states' parabolas cross 0.04 eV up, which is the classical barrier to capture without light. Any error in DD-RSH-CAM's gap passes into these energies. This capture is at the level (+2/+1), 1.34 eV above the valence-band top and 0.73 eV below the conduction-band bottom. That isn't among the levels above, since the state at a charge of +2 misses being stable by 0.30 eV where it comes nearest. In that state, with one unpaired electron and 41% of the atoms' spin on one As and four Hf, it has 6 S at 2.53 to 2.60 Å.", "At a charge of +3 at least one starting structure didn't settle, or moved atoms too far out for this cell, and is left out. The search stops at a charge of +3, though the defect may have more electrons to lose. So a level may be missing where the Fermi level is low."]}, "run_times": ["HSE06 single point, with a search for lower states, in our DFT code, 2 runs (54 to 55 atoms): 207 to 270 s each on 8 vCPUs (AMD EPYC).", "HSE06 relaxation, with a search for lower states, in our DFT code, 8 runs (54 to 55 atoms): 173 to 729 s each on 8 vCPUs (AMD EPYC, Intel Xeon).", "HSE06 band edges of the host in our DFT code (3 atoms): 7 s on 16 vCPUs (AMD EPYC).", "HSE06 relaxation of the host's own cell in our DFT code (3 atoms): 13 s on 8 vCPUs (Intel Xeon).", "HSE06 band edges of the host in our DFT code (3 atoms): 11 s on 8 vCPUs (AMD EPYC).", "DD-RSH-CAM single point, with a search for lower states, in our DFT code, 2 runs (54 to 55 atoms): 289 to 350 s each on 8 vCPUs (AMD EPYC).", "DD-RSH-CAM relaxation, with a search for lower states, in our DFT code, 8 runs (54 to 55 atoms): 166 to 2,066 s each on 8 vCPUs (AMD EPYC, Intel Xeon).", "DD-RSH-CAM band edges of the host in our DFT code (3 atoms): 7 s on 16 vCPUs (AMD EPYC).", "DD-RSH-CAM relaxation of the host's own cell in our DFT code (3 atoms): 11 s on 8 vCPUs (AMD EPYC).", "DD-RSH-CAM band edges of the host in our DFT code (3 atoms): 16 s on 8 vCPUs (Intel Xeon).", "HSE06 single point of a reference in our DFT code (2 atoms): 28 s on 8 vCPUs (AMD EPYC).", "r²SCAN+rVV10 single point, with a search for lower states, in our DFT code, 4 runs (54 to 55 atoms): 50 to 165 s each on 8 vCPUs (AMD EPYC, Intel Xeon).", "r²SCAN+rVV10 single point of a reference in our DFT code (2 atoms): 8 s on 8 vCPUs (Intel Xeon)."]}